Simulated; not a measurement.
{"formula": "Ac4Ni3FeO12", "space_group": "P-1", "property": "Bader charges", "method": {"name": "r²SCAN+U (U = 2.4 eV on Ni and 2.5 eV on Fe), with Bader's analysis of the density", "program": "our DFT code", "known_error": "In our tests on over 100 crystals, our DFT code's and VASP's mean charges of an element differed by 0.01 e in the median, and by about 0.3 e at most, in perchlorates, where our DFT code's match a calculation with all the electrons."}, "notes": ["A Bader charge is not an oxidation state: in a salt it's usually smaller, and in an alloy it also counts how the atoms share the space.", "Our own script averages the atoms' charges, and gives any maximum of the density on a bond between two like atoms of a non-metal or metalloid to those atoms.", "Electrons between the atoms, as in an electride, count as an atom's unless the density has a maximum there.", "The values leave out spin–orbit coupling.", "The remaining notes are on the crystal's structure and ground state.", "r²SCAN+U can choose the wrong magnetic order, or give one to a crystal that really has none."], "caution": "The crystal's structure or ground state is in some doubt; see the notes after the results.", "values": {"mean_charges_e": {"Ni": 1.42, "Fe": 1.93, "Ac": 2.29, "O": -1.28}, "mean_basin_volumes_Å3": {"Ni": 7.3, "Fe": 6.7, "Ac": 19.5, "O": 11.3}}, "structure": {"cell": {"a": 5.545, "b": 5.547, "c": 7.857, "alpha": 90, "beta": 89.93, "gamma": 90}, "sites": [["Ni", "1a", 0, 0, 0], ["Ni", "1b", 0, 0, 0.5], ["Ni", "1e", 0.5, 0.5, 0], ["Fe", "1h", 0.5, 0.5, 0.5], ["Ac", "2i", 0, 0.4998, 0.2455], ["Ac", "2i", 0.5, 0.0001, 0.7545], ["O", "2i", -0.0001, 0.9913, 0.7516], ["O", "2i", 0.2415, 0.2587, 0.9959], ["O", "2i", 0.2416, 0.7353, 0.496], ["O", "2i", 0.2647, 0.2416, 0.5041], ["O", "2i", 0.2588, 0.7585, 0.004], ["O", "2i", 0.5, 0.5078, 0.7487]], "relaxed_in": "r²SCAN+U (U = 2.4 eV on Ni and 2.5 eV on Fe)", "starting_structure": "a guess, made by putting other elements into another crystal's structure, and relaxing or resizing it with learned potentials"}, "ground_state": {"method": "r²SCAN+U", "program": "our DFT code", "energy_above_hull_meV_per_atom": 0, "magnetic_order": "ferromagnetic"}, "notes_on_the_results": {"notes": ["The remaining notes are on the crystal's structure and ground state.", "The crystal's structure is within 0.1 Å of space group P4/m.", "The crystal comes out as a metal with its U, which suits insulators: a U favours moments, and an order of charges or orbitals that would open a gap can be missed."]}, "run_times": {"this_property": ["Our DFT code, r²SCAN+U single point with Bader charges (20 atoms, 512 k-points, spin-polarised): 4.1 min on 16 vCPUs (Intel Xeon)."]}}